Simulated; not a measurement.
{"formula": "BaCoO2", "space_group": "P3_121", "property": "orbital make-up of the electronic states", "method": {"name": "r²SCAN+U (U = 2.3 eV on Co), with Löwdin's projections of the states", "program": "our DFT code", "known_error": "In our tests on eleven compounds of Cr to Ni, VASP's U, which acts on other orbitals than our DFT code's, gave the d states 1 to 9 points more of the valence edge, in one made the lowest empty state another band's, and moved the d states' centre up by up to 0.4 eV and the anion's p down by up to 0.6 in the five where those were compared, while another choice of orbitals often changes a share by 10 to 60% of itself."}, "notes": ["Our DFT code projects the states on free atoms' orbitals, made orthogonal by Löwdin's method, and our own script averages over energy, so counts and shares are approximate.", "A shell's centre is the mean energy of the middle 80% of its filled states, over all its element's atoms, and its marks are the means around their 10% and 90% points. Its count includes its share of the bonds, so a formally empty shell has one too.", "What a shell has below the lowest energy that is counted, as in the 2s bands of N, O and F, is left out, so its count can be short.", "Energies are from the valence-band top, and states are counted down to −12 eV, or −17 for Ba 5p. A shell may have gaps between its marks, so its centre is a mean and needn't be a level. Weight in a distant band can pull a mark far out, and the centre too.", "The U lowers the filled states of the shell that it acts on and raises the empty ones, so these figures depend on its size.", "The shares of the highest filled and the lowest empty state are means over any states that are degenerate with them. Those within 0.3 eV can differ, since a flatter band nearby can outweigh that state.", "The empty d shell of Ba is projected on for the shares, and not for the counts.", "The d shell of Ba is wide enough to take in part of the neighbours' states, so its weight in the filled states can be too high.", "These states are calculated without spin–orbit coupling, which would split Ba 5p.", "The remaining notes are on the crystal's structure and ground state.", "In our tests on oxides, the gap in r²SCAN with a U missed measured ones by 0.5 eV on average, and was about as often too wide as too narrow.", "r²SCAN+U can choose the wrong magnetic order, or give one to a crystal that really has none."], "caution": "Some of these results are doubtful; see the notes after them.", "structure": {"cell": {"a": 5.886, "c": 6.731}, "sites": [["Ba", "3a", 0.346, 0, "1/3"], ["Co", "3b", 0.4152, 0, "5/6"], ["O", "6c", 0.1258, 0.7001, 0.959]], "relaxed_in": "r²SCAN+U (U = 2.3 eV on Co)", "starting_structure": "a calculated one from the Materials Project"}, "values": {"filled_shells": {"Ba 5p": {"electrons_per_atom": 5.9, "centre_eV": -11.93, "lower_mark_eV": -12.2, "upper_mark_eV": -11.1}, "Co 3d": {"electrons_per_atom": 7.2, "centre_eV": -3.02, "lower_mark_eV": -5.3, "upper_mark_eV": -0.4}, "O 2p": {"electrons_per_atom": 5.3, "centre_eV": -2.84, "lower_mark_eV": -5.1, "upper_mark_eV": -0.9}}, "shares_within_0.3_eV_of_the_valence_band_top_percent": {"Co 3d": 58, "O 2p": 38, "Ba 5d": 3, "the rest": 2}, "shares_within_0.3_eV_of_the_conduction_band_bottom_percent": {"Co 3d": 24, "Ba 5d": 15, "O 2p": 6, "the rest": 55}, "shares_of_the_highest_filled_state_percent": {"Co 3d": 53, "O 2p": 43, "Ba 5d": 2, "the rest": 3}, "shares_of_the_lowest_empty_state_percent": {"Co 3d": 20, "Ba 5d": 12, "O 2p": 4, "the rest": 63}}, "ground_state": {"method": "r²SCAN+U", "program": "our DFT code", "energy_above_hull_meV_per_atom": 0, "magnetic_order": "antiferromagnetic"}, "notes_on_the_results": {"notes": ["The highest energy at which Ba 5p holds most of the states is −11.62 eV, and the next band begins 5.95 eV above that.", "The rest of the states lies in shells that aren't named, such as most elements' outer s, or in no orbital, as between the atoms. At the conduction-band bottom it is so large that the named shells are a poor description. Most metals' empty p shells aren't projected on, so their neighbours' counts and shares take in part of that weight.", "The remaining notes are on the crystal's structure and ground state.", "The electrons with a U may settle in several states, and this is the lowest that a search found in this cell."]}, "run_times": {"this_property": ["Our DFT code, r²SCAN+U single point with density of states, 2 runs (24 atoms, 75 k-points, 605-point k-mesh for the density of states, spin-polarised): 85 to 91 s each on 16 vCPUs (AMD EPYC).", "Of these, the runs added for the analysis of the shells (methods run: r²SCAN+U) used 23 vCPU-minutes.", "Of these, the runs added for the analysis of the band edges (methods run: r²SCAN+U) used 24 vCPU-minutes.", "A calculation may also rest on runs that weren't added for it."]}}